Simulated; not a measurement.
{"formula": "Pd6Pt2Sb", "space_group": "Immm", "property": "electric field gradients and quadrupole couplings", "method": {"name": "r²SCAN", "program": "our DFT code", "known_error": "These runs use's own PAW data, which differ from the ground state's."}, "notes": ["The gradients are for atoms at rest. Vzz is the tensor's principal value of largest size. A coupling is the size of eQVzz/h, for the isotope's tabulated quadrupole moment Q (Stone, IAEA, INDC(NDS)-0833, 2021). A site's number counts its element's sites in the structure's order.", "Spin–orbit coupling is left out, which can move the gradients at and beside Pt and Sb. In our tests it moved some heavy elements' by next to nothing, and Bi's in Bi₂Se₃ by over half.", "We haven't compared a gradient at Pt with measurement, so the known error doesn't cover it."], "caution": "Some of these results are doubtful; see the notes after them.", "structure": {"cell": {"a": 4.656, "b": 7.618, "c": 8.14}, "sites": [["Pd", "4g", 0, 0.3161, 0], ["Pd", "8l", 0, 0.3203, 0.3315], ["Pt", "4i", 0, 0, 0.1684], ["Sb", "2c", 0.5, 0.5, 0]], "relaxed_in": "r²SCAN", "starting_structure": "a calculated one from the Alexandria database"}, "values": {"sites": {"Pd1": {"Vzz_1e21_V_per_m2": 1.79, "asymmetry": 0.25, "isotope": "105Pd", "quadrupole_coupling_size_MHz": 28.6, "highest_NQR_line_MHz": 8.48}, "Pd2": {"Vzz_1e21_V_per_m2": 2.66, "asymmetry": 0.21, "isotope": "105Pd", "quadrupole_coupling_size_MHz": 42.5, "highest_NQR_line_MHz": 12.6}, "Pt": {"Vzz_1e21_V_per_m2": 3.65, "asymmetry": 0.82, "Vzz_axis": "along c (along its bonds to Pt and Sb)"}, "Sb": {"Vzz_1e21_V_per_m2": 5.12, "asymmetry": 0.33, "isotope": "121Sb", "quadrupole_coupling_size_MHz": 67.2, "highest_NQR_line_MHz": 19.8}}}, "ground_state": {"method": "r²SCAN", "program": "our DFT code", "energy_above_hull_meV_per_atom": 83, "magnetic_order": "none"}, "notes_on_the_results": {"notes": ["By Löwdin's projections in our DFT code, Pt's d orbitals hold 9.04 electrons, and dxy + dx²−y² − (dxz + dyz)/2 − dz² is 0.00, with z along the axis of Vzz. These counts move charge from anions to cations, so they compare only between sites with like neighbours, and to about 0.03 electron. A positive imbalance makes Vzz more positive, but uneven p orbitals, which aren't counted, often outweigh it.", "The gradient at Pd1, Pd2 and Pt is what is left of large parts that cancel. In our repeats of gradients over 0.3 × 10²¹ V/m² that passed our other checks, our DFT code's and VASP's sizes differed by over a quarter at 3 of 36 sites of Pd.", "At Pd1, Pd2 and Sb, a coarser mesh of k-points may change the gradient by up to a quarter, or by 0.04 × 10²¹ V/m² where it is small.", "Where the asymmetry is near 1, Vzz's sign and axis say little."]}, "run_times": {"this_property": ["Our DFT code, r²SCAN single point with electric field gradients (9 atoms, 2,916 k-points): 78 s on 16 vCPUs (Intel Xeon).", "Our DFT code, r²SCAN single point with electric field gradients on a coarser k-mesh as a check (9 atoms, 1,296 k-points): 2.3 min on 4 vCPUs (Intel Xeon).", "Our DFT code, r²SCAN single point (9 atoms, 576 k-points): 56 s on 4 vCPUs (Intel Xeon).", "Together these used 34 vCPU-minutes."]}}